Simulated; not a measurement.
{"formula": "CuAg4", "space_group": "I4/mmm", "property": "plasma frequency and Fermi velocity", "method": {"name": "r²SCAN", "program": "The DFT code and BoltzTraP2 26.3.1", "known_error": "In our tests on 28 metals, its plasma frequencies missed the measured ones by 13% in the median and were mostly too high, most of all in the magnets Fe and FeSn, at 1.7 and 2.6 times the measured."}, "notes": ["BoltzTraP2 interpolated the bands from 572 irreducible k-points. The sums over the Fermi surface are at 300 K, without spin–orbit coupling. The plasma frequency is Drude's, unscreened. All electrons are taken to have one mean free path λ, which isn't calculated. Correlations that make electrons heavier are left out."], "caution": "The crystal's structure or ground state is in some doubt; see the notes after the results.", "structure": {"cell": {"a": 2.862, "c": 19.7}, "sites": [["Cu", "2a", 0, 0, 0], ["Ag", "4e", 0, 0, 0.1968], ["Ag", "4e", 0, 0, 0.41]], "relaxed_in": "r²SCAN", "starting_structure": "a calculated one from the Open Quantum Materials Database"}, "values": {"plasma_frequency_eV": 8.47, "rms_fermi_velocity_1e5_m_per_s": 13.0, "resistivity_times_mean_free_path_1e-16_ohm_m2": 9.22, "lowest_plasma_frequency_eV": 8.3, "highest_plasma_frequency_eV": 8.81, "resistivity_times_mean_free_path_along_best_axis_1e-16_ohm_m2": 9.07, "resistivity_times_mean_free_path_along_worst_axis_1e-16_ohm_m2": 9.29}, "ground_state": {"method": "r²SCAN", "program": "dft", "energy_above_hull_meV_per_atom": 52, "magnetic_order": "none"}, "notes_on_the_results": {"notes": ["The plasma frequency is 8.30 eV in the ab plane and 8.81 along c, with a root mean square of 8.47. On their own k-mesh, these sums have 0.26 states per eV and atom at the Fermi level.", "The resistivity times λ is 9.29 × 10⁻¹⁶ Ω m² in the ab plane and 9.07 along c, with a harmonic mean of 9.22.", "The remaining notes are on the crystal's structure and ground state.", "Another structure of this formula, one from OQMD in space group P4/nmm, lies 18 meV per atom below the crystal."]}, "run_times": {"this_property": ["r²SCAN single point with band energies, 4 runs (5 atoms, 675 k-points): from 8 s (bands at 106 k-points) to 26 s (bands at 320 k-points) on 4 vCPUs, summing to 61 s.", "r²SCAN single point with band energies (5 atoms, 675 k-points, bands at 572 k-points): 11 s on 16 vCPUs (Intel Xeon).", "BoltzTraP2, band interpolation and Boltzmann transport, 3 runs (5 atoms, 5 bands): from 14 s (245 irreducible k-points) to 17 s (106 irreducible k-points) on 4 vCPUs (AMD EPYC), summing to 46 s.", "Together these used 10 vCPU-minutes."]}}